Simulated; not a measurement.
{"formula": "Sb4O5Cl2", "space_group": "P2_1/c", "property": "Bader charges", "method": {"name": "r²SCAN+rVV10, with Bader's analysis of the density", "program": "our DFT code", "known_error": "In our tests on over 100 crystals, our DFT code's and VASP's mean charges of an element differed by 0.01 e in the median, and by about 0.3 e at most, in perchlorates, where our DFT code's match a calculation with all the electrons."}, "notes": ["Sites are numbered by element in the order of the structure's list, and are given only where an element's atoms differ by 0.05 e or more.", "A Bader charge is not an oxidation state: in a salt it's usually smaller, and in an alloy it also counts how the atoms share the space.", "Our own script averages the atoms' charges, and gives any maximum of the density on a bond between two like atoms of a non-metal or metalloid to those atoms.", "The values leave out spin–orbit coupling.", "The remaining notes are on the crystal's structure and ground state.", "The gap in r²SCAN+rVV10 is typically 20 to 30% too narrow, by our tests.", "With spin–orbit coupling a gap in r²SCAN+rVV10 is usually too narrow, so it needn't be nearer the real one than the gap without."], "values": {"mean_charges_e": {"Sb": 1.98, "O": -1.3, "Cl": -0.73}, "charges_of_unlike_sites_e": {"Sb1": 2.01, "Sb2": 1.95}, "mean_basin_volumes_Å3": {"Sb": 20.1, "O": 14.6, "Cl": 29.8}}, "structure": {"cell": {"a": 6.246, "b": 5.135, "c": 13.42, "beta": 98.51}, "sites": [["Sb", "4e", 0.1874, 0.223, 0.5536], ["Sb", "4e", 0.2074, 0.6143, 0.8001], ["O", "2a", 0, 0, 0], ["O", "4e", 0.0708, 0.0072, 0.4186], ["O", "4e", 0.0728, 0.1632, 0.2098], ["Cl", "4e", 0.4879, 0.2073, 0.885]], "relaxed_in": "r²SCAN+rVV10", "starting_structure": "a measured one from the Crystallography Open Database"}, "ground_state": {"method": "r²SCAN+rVV10", "program": "our DFT code", "energy_above_hull_meV_per_atom": 0, "magnetic_order": "none"}, "run_times": {"this_property": ["Our DFT code, r²SCAN+rVV10 single point with Bader charges (22 atoms, 100 k-points): 23 s on 16 vCPUs (AMD EPYC)."]}}